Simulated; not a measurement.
{"formula": "CsBa2US5", "space_group": "Immm", "property": "relaxed structure and formation energy", "method": {"name": "r²SCAN+rVV10", "program": "dft", "known_error": "On compounds of Pa to Cm in our tests, with or without rVV10, it missed over 50 measured formation enthalpies by 0.07 to 0.08 eV per atom and 147 volumes by 2.2% on average. Its competing phases and elements may have used any of our builds. Put on one zero, their energies agreed within 0.13 meV per atom in nine of ten, but about one magnetic run in fifty ended in another state."}, "notes": ["A learned potential took the relaxation's first steps, and DFT finished it. No distortion of lower symmetry was looked for, except any that an order of spins or orbitals brings, so the crystal may be unstable against one.", "The values with spin–orbit coupling rest on a further run, with no atom moved and the spins started along c. All the others leave it out. With Pa to Cm we haven't tested the coupling's effect on the formation energy against measurement, and it can differ much between functionals and between programs.", "The hull is built from a list of measured and predicted phases of these elements, in the same method. Most of those were relaxed by a learned potential and then loosely by DFT, which in a few left the potential's cell as it was.", "In our tests the cohesive energies of Th to Cm missed by up to 1 eV per atom.", "A label such as S1 counts that element's sites, in the structure's order.", "The formation energy is relative to bcc Cs, bcc Ba, α-U and orthorhombic S₈.", "Our list of phases has no other structure of this formula, so none was compared.", "A partly filled 5f shell has several states in r²SCAN, and a calculation can end in one that is up to 0.1 eV per atom above the lowest, with another gap and another ranking of the magnetic orders.", "The moments on uranium are the spins alone, without the orbital moment, which opposes the spin and is usually as large or larger. The real moments on uranium, and their order, may be quite different, or they may vanish.", "Uranium has no stable isotope, so this crystal is radioactive.", "Its gap is called direct or indirect in the zone of the magnetic cell, which is twice as large as the crystal's primitive cell and folds its bands. r²SCAN puts the filled 5f levels of uranium too high and the empty ones too low, so the real gap may be much wider than r²SCAN's.", "With spin–orbit coupling a gap in r²SCAN+rVV10 is usually too narrow, so it needn't be nearer the real one than the gap without.", "r²SCAN+rVV10 can choose the wrong magnetic order, or give one to a crystal that really has none."], "structure": {"cell": {"a": 5.156, "b": 7.7, "c": 14.677}, "sites": [["Cs", "2a", 0, 0, 0], ["Ba", "4j", 0.5, 0, 0.2865], ["U", "2c", 0.5, 0.5, 0], ["S", "2d", 0.5, 0, 0.5], ["S", "8l", 0, 0.2281, 0.3684]], "relaxed_in": "r²SCAN+rVV10", "before_relaxation": {"source": "a calculated one from the Alexandria database", "space_group": "Immm", "cell": {"a": 5.201, "b": 7.838, "c": 14.753}, "sites": [["Cs", "2a", 0, 0, 0], ["Ba", "4j", 0.5, 0, 0.286], ["U", "2c", 0.5, 0.5, 0], ["S", "2d", 0.5, 0, 0.5], ["S", "8l", 0, 0.2247, 0.3684]]}}, "values": {"formation_energy_eV_per_atom": -2.034, "energy_above_hull_meV_per_atom": 0, "cohesive_energy_eV_per_atom": 4.99, "band_gap_eV": 1.26, "gap_is_direct": false, "least_direct_gap_eV": 1.28, "density_g_per_cm3": 4.59, "volume_Å3_per_atom": 32.37, "magnetic_order": "antiferromagnetic", "kind_of_order_is_decided_in_this_method": true, "net_moment_μB_per_formula_unit": 0.0, "formation_energy_with_spin_orbit_eV_per_atom": -2.046, "band_gap_with_spin_orbit_eV": 0.94, "dimensions_of_bonding": 3, "is_polar": false, "nearest_neighbours_Å": {"U–S": 2.58, "Ba–S": 3.09, "Cs–S": 3.84}, "neighbours": {"Cs": "10 S (8 at 3.84 and 2 at 3.85 Å)", "Ba": "7 S (2 at 3.09, 1 at 3.13 and 4 at 3.34 Å)", "U": "6 S (2 at 2.58 and 4 at 2.61 Å) [US₆ octahedron, angles 85 to 95°]", "S1": "2 U at 2.58 Å (180° apart), 2 Ba at 3.13 Å and 2 Cs at 3.85 Å", "S2": "1 U at 2.61 Å, 3 Ba (1 at 3.09 and 2 at 3.34 Å) and 2 Cs at 3.84 Å"}, "lowest_mixture_of_other_formulas": [{"formula": "Cs3Ba2US6", "space_group": "C2/m", "share_of_atoms": 0.444, "formation_energy_eV_per_atom": -1.926, "structure_is_from": "Alexandria"}, {"formula": "Ba2US4", "space_group": "Pbam", "share_of_atoms": 0.389, "formation_energy_eV_per_atom": -2.22, "structure_is_from": "Alexandria"}, {"formula": "Ba2US6", "space_group": "P4_2/nmc", "share_of_atoms": 0.167, "formation_energy_eV_per_atom": -1.781, "structure_is_from": "the Materials Project"}], "energy_above_that_mixture_meV_per_atom": -18}, "notes_on_the_results": {"notes": ["Through its 7 S, Ba shares faces with 2 U, edges with 6 Ba, and corners with 1 Ba and 2 U. Through its 6 S, U shares faces with 4 Ba, and corners with 4 Ba and 2 U (U–S–U 180°). That count leaves out Cs.", "The relaxed crystal is itself among the listed phases, one from Alexandria."]}, "run_times": {"relaxation_and_ground_state": ["The learned potential PET-OMat, first guess at the structure, which DFT may not use (9 atoms): 6 s on 4 vCPUs (AMD EPYC).", "r²SCAN+rVV10 single point, 8 runs: from 9 s (9 atoms, 48 k-points, spin-polarised, light settings) to 25 s (9 atoms, 45 k-points, spin-polarised) on 4 vCPUs, summing to 1.9 min.", "r²SCAN+rVV10 single point, 10 runs (spin-polarised): from 6 s (9 atoms, 128 k-points, light settings) to 51 s (36 atoms, 32 k-points, light settings) on 16 vCPUs (Intel Xeon), summing to 4.1 min.", "r²SCAN+rVV10 relaxation (9 atoms, 135 k-points, spin-polarised, 6 steps): 90 s on 16 vCPUs (Intel Xeon).", "r²SCAN+rVV10 single point with band energies, 3 runs (18 atoms, spin-polarised): from 25 s (16 k-points, bands at 11 k-points) to 66 s (96 k-points, bands at 58 k-points) on 16 vCPUs (Intel Xeon), summing to 2.4 min.", "r²SCAN+rVV10+SOC single point with band energies, 2 runs (18 atoms, 16 k-points): 41 s (bands at 11 k-points) and 53 s (with a search for the band edges over many further k-points) on 16 vCPUs (Intel Xeon).", "Together these used 2.7 vCPU-hours."]}}